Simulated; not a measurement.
{"formula": "Rh2CuZn", "space_group": "P4/mmm", "property": "relaxed structure and formation energy", "method": {"name": "r²SCAN", "program": "dft", "known_error": "On alloys and other crystals with few anions or none in our tests, it missed measured formation enthalpies by 0.05 eV per atom and volumes by 1.5% on average. Its competing phases and elements may have used any of our builds. Put on one zero, their energies agreed within 0.13 meV per atom in nine of ten, but about one magnetic run in fifty ended in another state."}, "notes": ["A learned potential took the relaxation's first steps, and DFT finished it. No distortion of lower symmetry was looked for, except any that an order of spins or orbitals brings, so the crystal may be unstable against one.", "The hull is built from a list of measured and predicted phases of these elements, in the same method. Most of those were relaxed by a learned potential and then loosely by DFT, which in a few left the potential's cell as it was.", "In our tests the cohesive energies of 22 transition metals missed by 0.4 eV per atom on average, and a compound carries its elements' errors in proportion.", "The states at the Fermi level are averaged over about 0.1 eV.", "The formation energy is relative to fcc Rh, fcc Cu and hcp Zn.", "Our list of phases has no other structure of this formula, so none was compared.", "The calculation leaves out spin–orbit coupling, which is strong on Rh, and can change or remove the moments, and with them the order and any gap."], "caution": "Some of these results are doubtful; see the notes after them.", "structure": {"cell": {"a": 4.183, "c": 2.978}, "sites": [["Rh", "2e", 0, 0.5, 0.5], ["Cu", "1a", 0, 0, 0], ["Zn", "1c", 0.5, 0.5, 0]], "relaxed_in": "r²SCAN", "before_relaxation": {"source": "a calculated one from the Open Quantum Materials Database", "space_group": "P4/mmm", "cell": {"a": 4.216, "c": 3.025}, "sites": [["Rh", "2e", 0, 0.5, 0.5], ["Cu", "1a", 0, 0, 0], ["Zn", "1c", 0.5, 0.5, 0]]}}, "values": {"formation_energy_eV_per_atom": -0.151, "energy_above_hull_meV_per_atom": 67, "cohesive_energy_eV_per_atom": 4.21, "band_gap_eV": 0.0, "states_at_fermi_level_per_eV_per_atom": 0.77, "unenhanced_sommerfeld_coefficient_mJ_per_K2_per_mol_of_atoms": 1.82, "density_g_per_cm3": 10.67, "volume_Å3_per_atom": 13.03, "magnetic_order": "ferromagnetic", "kind_of_order_is_decided_in_this_method": true, "net_moment_μB_per_formula_unit": 0.96, "dimensions_of_bonding": 3, "is_polar": false, "nearest_neighbours_Å": {"Rh–Cu": 2.57, "Rh–Zn": 2.57}, "neighbours": {"Rh": "4 Cu at 2.57 Å, 4 Zn at 2.57 Å and 6 Rh (4 at 2.96 and 2 at 2.98 Å)", "Cu": "8 Rh at 2.57 Å, 4 Zn at 2.96 Å and 2 Cu at 2.98 Å", "Zn": "8 Rh at 2.57 Å, 4 Cu at 2.96 Å and 2 Zn at 2.98 Å"}, "lowest_mixture_of_other_formulas": [{"formula": "RhZn", "space_group": "Pm-3m", "share_of_atoms": 0.5, "formation_energy_eV_per_atom": -0.436, "structure_is_from": "the Materials Project"}, {"formula": "Cu", "share_of_atoms": 0.25}, {"formula": "Rh", "share_of_atoms": 0.25}], "energy_above_that_mixture_meV_per_atom": 67}, "notes_on_the_results": {"notes": ["DFT often gives a metal weak moments that the real one lacks, so this one's may not be real."]}, "run_times": {"relaxation_and_ground_state": ["The learned potential PET-MAD, first guess at the structure, which DFT may not use (4 atoms): 11 s on 4 vCPUs (AMD EPYC).", "r²SCAN single point, 11 runs: from 4 s (4 atoms, 882 k-points, light settings) to 27 s (8 atoms, 448 k-points, spin-polarised, light settings) on 4 vCPUs (Intel Xeon), summing to 2.6 min.", "r²SCAN single point, 2 runs (8 atoms, spin-polarised, light settings): 7 s (512 k-points) and 10 s (8×8×8 k-mesh) on 16 vCPUs.", "r²SCAN relaxation (4 atoms, 700 k-points, spin-polarised, 5 steps): 13 s on 4 vCPUs (Intel Xeon).", "r²SCAN relaxation, 2 runs (4 atoms, 3,872 k-points): 6 s (6 steps) and 11 s (spin-polarised, 5 steps) on 16 vCPUs (AMD EPYC).", "r²SCAN single point with band energies (4 atoms, 3,872 k-points, bands at 354 k-points, spin-polarised): 17 s on 16 vCPUs (Intel Xeon).", "Together these used 26 vCPU-minutes."]}}